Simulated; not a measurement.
{"material": "amorphous Si₈₇La₁₃ oxide", "family": "silicate glasses and oxynitrides", "design": {"base": "Si", "second": "La", "second_percent": 13, "third": null, "third_percent": 0, "fourth": null, "fourth_percent": 0, "nitrogen": 0}, "nominal_atomic_percent": {"La": 4.43, "O": 65.93, "Si": 29.64}, "method": "One cell of this glass, which learned potentials quenched from the melt and DFT then relaxed. One cell's values scatter about the glass's. Springs kept the hot anions from pairing. So fast a quench leaves more disorder than a real glass has, and the composition may really crystallise or unmix. VASP then calculated the cells in r²SCAN+rVV10 at one k-point, without spin. A cell counts as relaxed if no force is over 0.15 eV/Å. A learned potential proposes how the ions follow a strain or a field, and directions in which it slides are pinned. That can leave one cell's modulus a fifth too high. The moduli are Voigt's averages, an upper bound. Neighbours are counted within 1.32 times the cation's usual distance to its three nearest anions, and their means are over the cations. The mean bond length averages each kind of bond's median. The formation energy is from the elements' crystals and molecules, whose runs had their own cutoff and k-meshes, with no correction. The electrons' responses are plain r²SCAN's. The spectrum is of independent electrons on a finer mesh, with the empty bands raised by HSE06's shift. Tauc's line is fitted where α is 30,000 to 200,000 per cm, and no gap is given where it ends well below the cells' lowest transitions. The index is at 633 nm, from ε∞ in a finite field, with that spectrum's dispersion.", "check_against_measurements": {"summary": "Against measurements on dense films and bulk glasses of oxides and oxynitrides, this method's mean error, and its root-mean-square error in a change, were: density 1% low and 5% (45 cases); Young's modulus 18% low and 21% (29 cases); index 1% high and 3% (34 cases); dielectric constant κ 3% low and 37% (76 cases); Tauc gap 13% low and 23% (31 cases, and 1 with no value). Over amorphous materials of all sorts, they were 1% high and 2% for 50 bond lengths, and 1% high and 13% for 53 coordination numbers. No formation energy or thermal conductivity was compared.", "properties": {"density": {"bar": "met", "least_change_taken_as_resolved": "12%"}, "Young's modulus": {"bar": "missed, with an error in a change of 21% (23% among films), against a bar of 11% and 64% for predicting no change", "least_change_taken_as_resolved": "26%"}, "refractive index": {"bar": "missed, with an error in a change of 4.1% among films, against a bar of 3.5% and 19% for predicting no change", "least_change_taken_as_resolved": "7%"}, "dielectric constant κ": {"bar": "missed, with an error in a change of 37% (45% among films), against a bar of 15% and 90% for predicting no change", "least_change_taken_as_resolved": "57%"}, "Tauc gap": {"bar": "missed, with an error in a change of 23%, against a bar of 9% and 39% for predicting no change", "least_change_taken_as_resolved": "26%"}, "mean bond length": {"bar": "missed, with an error in a change of 2.7% among films, against a bar of 2% and 22% for predicting no change", "least_change_taken_as_resolved": "4%"}, "mean coordination number": {"bar": "missed, with an error in a change of 13% (15% among films), against a bar of 10% and 69% for predicting no change", "least_change_taken_as_resolved": "17%"}}}, "atoms_in_the_cell": {"La": 4, "O": 66, "Si": 30}, "density_g_per_cm3": 2.797, "youngs_modulus_gpa": 71.878, "mean_coordination": 4.235, "mean_bond_length_angstrom": 1.767, "formation_energy_ev_per_atom": -3.058, "bulk_modulus_gpa": 46.846, "shear_modulus_gpa": 28.883, "failures": [], "structure_from_the_learned_potential": {"cubic_cell_side_angstrom": 11.336, "positions_angstrom": {"La": [[11.085, 4.44, 7.516], [4.402, 2.385, 8.531], [8.824, 1.668, 6.295], [6.022, 0.956, 3.927]], "O": [[3.399, 1.798, 10.984], [10.738, 3.739, 0.756], [2.335, 9.474, 1.484], [11.272, 2.137, 7.095], [9.033, 10.766, 6.606], [3.364, 4.094, 4.409], [9.655, 9.68, 3.997], [9.021, 7.227, 3.508], [8.529, 6.927, 10.216], [1.952, 8.944, 5.638], [7.287, 3.058, 4.693], [3.837, 5.934, 7.099], [10.909, 7.667, 5.345], [3.979, 6.412, 0.328], [1.876, 6.282, 8.775], [6.222, 7.831, 11.025], [1.015, 8.25, 3.304], [3.165, 2.762, 6.722], [4.786, 6.213, 4.813], [0.32, 4.631, 3.029], [8.341, 8.341, 5.857], [10.307, 6.196, 1.472], [9.895, 3.584, 4.81], [8.143, 0.343, 8.987], [8.531, 8.812, 0.73], [9.028, 6.285, 7.702], [4.941, 1.72, 1.997], [7.679, 6.465, 1.323], [9.572, 1.921, 10.448], [8.624, 0.87, 4.188], [1.518, 8.214, 10.64], [6.564, 1.41, 7.154], [3.571, 3.889, 1.189], [9.215, 11.127, 1.879], [11.246, 3.767, 9.531], [6.413, 5.704, 7.083], [7.081, 10.418, 3.268], [2.016, 6.428, 4.95], [1.399, 11.166, 6.932], [1.049, 3.654, 5.313], [2.061, 10.823, 10.6], [10.885, 7.262, 9.098], [4.399, 7.08, 9.252], [5.123, 10.644, 5.31], [2.308, 1.604, 1.902], [0.698, 1.72, 11.126], [3.255, 6.053, 2.702], [1.423, 8.854, 8.155], [3.775, 4.437, 9.307], [8.749, 8.803, 8.406], [3.738, 9.876, 7.389], [6.619, 10.05, 7.463], [10.851, 0.287, 8.764], [1.102, 10.933, 3.214], [8.615, 3.888, 7.396], [3.994, 9.022, 10.929], [1.495, 5.47, 0.823], [5.427, 0.427, 9.268], [5.405, 8.088, 6.447], [2.518, 1.567, 4.47], [9.794, 10.567, 10.734], [0.176, 2.005, 3.421], [11.082, 9.415, 1.36], [8.251, 5.467, 5.328], [1.942, 1.428, 8.871], [8.59, 4.681, 2.861]], "Si": [[4.667, 7.568, 10.767], [2.157, 9.74, 7.025], [3.488, 5.855, 8.683], [8.258, 9.483, 7.017], [0.993, 9.553, 2.368], [2.469, 9.4, 11.228], [8.621, 10.823, 3.379], [1.11, 7.671, 9.185], [7.977, 5.287, 6.915], [9.481, 8.228, 4.676], [3.668, 2.26, 1.253], [0.078, 5.02, 1.465], [8.358, 4.159, 4.362], [6.659, 0.288, 8.308], [1.138, 7.8, 4.836], [7.727, 7.553, 0.143], [9.57, 0.454, 9.744], [3.34, 5.708, 4.259], [9.284, 7.367, 8.882], [8.909, 6.17, 2.312], [1.542, 1.141, 3.231], [11.333, 3.458, 4.074], [5.165, 6.499, 6.364], [9.646, 9.971, 0.869], [5.126, 9.677, 6.534], [3.085, 5.423, 1.233], [10.889, 2.824, 10.778], [0.688, 0.95, 7.864], [2.014, 1.084, 10.482], [2.578, 2.983, 5.288]]}}, "structure_relaxed_by_dft": {"cubic_cell_side_angstrom": 11.336, "positions_angstrom": {"La": [[11.103, 4.45, 7.531], [4.4, 2.382, 8.553], [8.831, 1.669, 6.309], [6.03, 0.944, 3.903]], "O": [[3.389, 1.783, 10.989], [10.733, 3.735, 0.763], [2.339, 9.473, 1.48], [11.281, 2.143, 7.085], [9.039, 10.763, 6.609], [3.364, 4.089, 4.417], [9.679, 9.684, 4.005], [9.033, 7.232, 3.515], [8.541, 6.939, 10.234], [1.962, 8.947, 5.623], [7.276, 3.061, 4.703], [3.83, 5.944, 7.084], [10.915, 7.666, 5.358], [3.967, 6.423, 0.319], [1.868, 6.281, 8.751], [6.223, 7.83, 11.02], [1.005, 8.246, 3.301], [3.154, 2.778, 6.742], [4.79, 6.211, 4.8], [0.313, 4.635, 3.034], [8.338, 8.343, 5.855], [10.302, 6.2, 1.471], [9.891, 3.585, 4.817], [8.141, 0.335, 8.986], [8.524, 8.832, 0.743], [9.021, 6.292, 7.71], [4.953, 1.733, 1.982], [7.673, 6.482, 1.338], [9.573, 1.92, 10.446], [8.625, 0.876, 4.196], [1.525, 8.205, 10.632], [6.564, 1.405, 7.164], [3.564, 3.892, 1.179], [9.243, 11.14, 1.889], [11.274, 3.754, 9.54], [6.411, 5.699, 7.078], [7.111, 10.41, 3.265], [2.015, 6.424, 4.952], [1.398, 11.167, 6.921], [1.047, 3.665, 5.323], [2.041, 10.813, 10.592], [10.885, 7.265, 9.086], [4.395, 7.084, 9.241], [5.135, 10.652, 5.32], [2.311, 1.61, 1.917], [0.692, 1.703, 11.139], [3.237, 6.044, 2.698], [1.416, 8.857, 8.142], [3.77, 4.442, 9.301], [8.741, 8.807, 8.412], [3.739, 9.866, 7.385], [6.621, 10.047, 7.463], [10.842, 0.291, 8.747], [1.1, 10.931, 3.213], [8.624, 3.891, 7.396], [3.997, 9.032, 10.912], [1.485, 5.466, 0.815], [5.42, 0.399, 9.273], [5.419, 8.085, 6.448], [2.507, 1.566, 4.492], [9.8, 10.57, 10.73], [0.175, 2.008, 3.431], [11.086, 9.413, 1.353], [8.254, 5.472, 5.33], [1.932, 1.422, 8.873], [8.59, 4.684, 2.868]], "Si": [[4.667, 7.574, 10.757], [2.158, 9.739, 7.015], [3.482, 5.86, 8.67], [8.255, 9.484, 7.019], [0.994, 9.549, 2.365], [2.47, 9.396, 11.223], [8.648, 10.829, 3.386], [1.109, 7.673, 9.174], [7.979, 5.291, 6.917], [9.489, 8.231, 4.684], [3.663, 2.266, 1.252], [0.072, 5.022, 1.466], [8.357, 4.158, 4.368], [6.657, 0.275, 8.314], [1.142, 7.8, 4.832], [7.726, 7.568, 0.155], [9.57, 0.453, 9.739], [3.339, 5.705, 4.254], [9.283, 7.372, 8.888], [8.907, 6.176, 2.319], [1.54, 1.14, 3.242], [11.331, 3.463, 4.082], [5.166, 6.498, 6.353], [9.652, 9.981, 0.869], [5.131, 9.671, 6.536], [3.076, 5.426, 1.221], [10.893, 2.817, 10.787], [0.688, 0.948, 7.856], [2.005, 1.073, 10.482], [2.573, 2.987, 5.303]]}}, "run_times": ["melt and quench on the learned potential PET-MAD-S 1.6 (with VASP's single points, to correct its pressure), 6 runs (97 to 102 atoms): 6,422 to 8,557 s each on 4 vCPUs (AMD EPYC).", "r²SCAN+rVV10 relaxation in VASP, 6 runs (97 to 102 atoms): 268 to 2,185 s each on 16 vCPUs (AMD EPYC, Intel Xeon).", "r²SCAN response to a field in VASP, 4 runs (97 to 102 atoms): 1,085 to 2,653 s each on 16 vCPUs (AMD EPYC, Intel Xeon).", "r²SCAN+rVV10 force constants in VASP, 4 runs (97 to 102 atoms): 652 to 1,025 s each on 16 vCPUs (AMD EPYC).", "r²SCAN+rVV10 elastic constants in VASP, 6 runs (97 to 102 atoms): 946 to 2,690 s each on 16 vCPUs (AMD EPYC, Intel Xeon).", "HSE06 levels in VASP, 4 runs (97 to 102 atoms): 158 to 216 s each on 16 vCPUs (AMD EPYC, Intel Xeon).", "r²SCAN optical spectrum in VASP, 4 runs (97 to 102 atoms): 781 to 1,092 s each on 16 vCPUs (AMD EPYC).", "r²SCAN response to a field in VASP (again, by damped steps, as the Born charges had missed their sum rule) (102 atoms): 2,249 s on 16 vCPUs (AMD EPYC)."]}